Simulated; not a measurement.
{"formula": "Ti2Co2BiSb", "space_group": "Pm", "property": "refractive index and optical absorption", "method": {"name": "r²SCAN by independent particles, moved to HSE06's gap, without excitons, local fields, phonons or spin–orbit coupling", "program": "dft", "known_error": "In our tests on 54 crystals with direct gaps over 1.2 eV, it missed the refractive index measured below the gap by 3% on average, while Abbe numbers were about a quarter too high, and absorption near the edge was often only half the measured."}, "notes": ["If p, d or f levels of Bi and Sb form a band edge, spin–orbit coupling mixes them, which can brighten a weak or forbidden transition, though not one that parity forbids.", "The onsets share the error of HSE06's gap. In our tests on eight compounds of Cr, Fe, Co or Ni without moments, HSE06's gap was always wider than the measured one, by 0.5 to 2.3 eV, about as much as it lay above plain r²SCAN's.", "The remaining notes are on the crystal's structure and ground state.", "r²SCAN puts the magnetic metals Cr, Fe and Co too low in energy beside many of their compounds, so one that has been made can seem unstable, most of all where that element is among its competing phases."], "caution": "The crystal's structure or ground state is in some doubt; see the notes after the results.", "values": {"refractive_index_at_long_wavelengths": 4.34, "electronic_permittivity": 18.9, "refractive_index_at_589_nm": 8.14, "refractive_index_at_589_nm_by_polarisation": {"along c": 8.09, "perpendicular to the bc plane": 8.13, "along b": 8.21}, "birefringence_at_long_wavelengths": 0.007, "birefringence_at_589_nm": 0.119, "abbe_number": null, "onset_of_direct_absorption_at_1_per_μm_eV": 1.85, "onset_above_band_gap_eV": 0.6, "onset_of_direct_absorption_at_10_per_μm_eV": 2.0, "direct_absorption_at_589_nm_per_μm": 34, "efficiency_of_an_ideal_solar_cell_0.5_μm_thick_by_direct_absorption_percent": 17.5}, "structure": {"cell": {"a": 10.252, "b": 4.182, "c": 10.267, "beta": 109.5}, "sites": [["Ti", "1a", 0, 0, 0], ["Ti", "1a", 0.2448, 0, 0.7509], ["Ti", "1a", 0.4966, 0, 0.5038], ["Ti", "1a", 0.7462, 0, 0.2584], ["Ti", "1b", 0.1218, 0.5, 0.3845], ["Ti", "1b", 0.3713, 0.5, 0.1278], ["Ti", "1b", 0.6197, 0.5, 0.8759], ["Ti", "1b", 0.8744, 0.5, 0.6261], ["Co", "1a", 0.0015, 0, 0.752], ["Co", "1a", 0.2444, 0, 0.5075], ["Co", "1a", 0.5018, 0, 0.2585], ["Co", "1a", 0.7463, 0, 0.0022], ["Co", "1b", 0.1236, 0.5, 0.1221], ["Co", "1b", 0.3678, 0.5, 0.8736], ["Co", "1b", 0.6161, 0.5, 0.6236], ["Co", "1b", 0.8725, 0.5, 0.3853], ["Bi", "1a", 0.2466, 0, 0.2548], ["Bi", "1a", 0.4962, 0, 0.0034], ["Bi", "1a", 0.7476, 0, 0.7519], ["Bi", "1b", 0.873, 0.5, 0.1297], ["Sb", "1a", 0.9965, 0, 0.504], ["Sb", "1b", 0.1225, 0.5, 0.876], ["Sb", "1b", 0.371, 0.5, 0.6283], ["Sb", "1b", 0.6213, 0.5, 0.3796]], "relaxed_in": "r²SCAN", "starting_structure": "a calculated one from the Open Quantum Materials Database"}, "ground_state": {"method": "r²SCAN", "program": "dft", "energy_above_hull_meV_per_atom": 2, "magnetic_order": "none"}, "notes_on_the_results": {"notes": ["Every transition is moved up by 0.17 eV, which makes the least direct gap 1.25 eV, as in HSE06. That is also its band gap.", "The transition across r²SCAN's least direct gap, at Γ, is forbidden or nearly so: its Kane energy 2|p|²/m is under 0.01 eV. The first transition at that point whose mean Kane energy is 1 eV or more lies 0.91 eV higher.", "Direct absorption that is under 1 per μm, but can still matter in a thick piece, begins at the least direct gap of 1.25 eV.", "The polarisations' onsets lie close together: their spread, from where one reaches 1 per μm to where all do, is 0.07 eV.", "Up to 8 eV, the mean ε₂, smoothed by 0.1 eV, has a peak of 48 at 2.3 eV.", "Light of 589 nm lies above the direct gap, so the index there is the real part of a complex one, which we haven't tested and which can change fast with the wavelength. The mean index doesn't rise from 656 nm to 486, where it is 6.29 and 4.70, so it has no Abbe number.", "Sunlight (AM1.5G) offers 37.6 mA/cm² above the band gap of 1.25 eV, of which a film 500 nm thick on a mirror, with no reflection at its front, absorbs 20.3. With only the radiative loss of a perfect absorber with that gap, a film's efficiency would be 17.5%.", "The remaining notes are on the crystal's structure and ground state.", "Without spin–orbit coupling, a narrow gap in r²SCAN of a compound of Sb, Te, Hg or Tl can be too wide as well as too narrow."]}, "run_times": {"this_property": ["HSE06 single point with band energies (24 atoms, 48 k-points, bands at 6 k-points): 92 s on 32 vCPUs (AMD EPYC).", "r²SCAN single point with independent-particle optics (24 atoms, 48 k-points, 339 bands, k·p interpolation between the k-points): 6.5 min on 4 vCPUs (AMD EPYC).", "r²SCAN single point with independent-particle optics (24 atoms, 48 k-points, 1 k-point for the optics, 113 empty bands): 3.0 min on 4 vCPUs (AMD EPYC).", "Together these used 87 vCPU-minutes."]}}